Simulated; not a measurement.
{"formula": "Cu2Hg0.25Fe0.75GeS4", "space_group": "I-42m", "property": "random alloy", "of": {"alloy": "Cu2Hg1-xFexGeS4", "x": 0.75}, "method": {"name": "r²SCAN on a special quasirandom cell of 128 atoms, at 0 K and without the entropy of mixing; the gap is HSE06's without spin–orbit coupling, from that cell's highest filled level to its lowest empty one", "program": "The DFT code, and icet 4.0 for the arrangement", "known_error": "We have no test on such alloys, and in our tests on seven alloys with a gap and no moments, whose interaction parameters were between 0 and 0.25 eV, those lay 0.03 eV from measured or fitted values on average, usually above."}, "notes": ["In our tests two codes' mixing energies differed by up to 1.3 meV per atom, which here would be 0.06 eV in the interaction parameter.", "Without a U, r²SCAN's gap in a compound with moments on an open d shell can be several times too narrow, or missing.", "r²SCAN can choose the wrong magnetic order for an end member, or give one to a crystal that really has none.", "Spin–orbit coupling is left out, which may narrow the gap.", "The cell holds only 4 Hg atoms, so it is a rough stand-in for a random alloy.", "The distances are means over each shared site's 4 nearest atoms.", "Our list of phases has no other structure of this formula, so none was compared."], "values": {"band_gap_eV": null, "mixing_energy_meV_per_atom": 2.5, "interaction_parameter_eV_per_shared_site": 0.107, "formation_energy_eV_per_atom": -0.446, "net_spin_moment_μB_per_atom": 0.0, "mean_sizes_of_spin_moments_in_atomic_spheres_μB": {"Fe": 3.22}, "density_g_per_cm3": 4.65, "volume_Å3_per_atom": 18.76, "volume_above_vegards_law_percent": -0.1, "mean_nearest_neighbour_distances_Å": {"Hg–S": 2.54, "Fe–S": 2.33}}, "structure": {"cell": {"a": 5.35, "c": 10.484}, "sites": [["Cu", "4d", 0, 0.5, 0.25], [{"Hg": 0.25, "Fe": 0.75}, "2a", 0, 0, 0], ["Ge", "2b", 0, 0, 0.5], ["S", "8i", 0.2402, 0.2402, 0.372]], "relaxed_in": "r²SCAN", "starting_structure": "one between the relaxed Cu2HgGeS4 and Cu2FeGeS4, both begun in the structure of Cu2HgGeS4, which is a measured one from the Crystallography Open Database"}, "ground_state": {"method": "r²SCAN", "program": "dft", "energy_above_hull_meV_per_atom": 3}, "notes_on_the_results": {"notes": ["Its gap in HSE06 has no value. The magnetic cell is over our size limit for HSE06, of about 1370 valence electrons.", "The cell's spins were started in the antiferromagnetic order that was found for Cu2FeGeS4. No other start was tried, so a lower state may exist, and a real alloy's spins may be disordered. The mixing energy is taken from each end member's own lowest state, which for Cu2HgGeS4 has no moments.", "The search for the arrangement kept half of the Fe atoms on the sites of each direction of spin, as a random alloy has them on average.", "The structure is the supercell's average, in Cu2HgGeS4's symmetry, and the atoms lie up to 0.21 Å from its sites. A learned potential took the relaxation's first steps, and DFT finished it.", "The formation energy is relative to fcc Cu, ferromagnetic bcc Fe, solid Hg, diamond Ge and orthorhombic S₈."]}, "run_times": {"this_property": ["r²SCAN single point, 16 runs: from 6 s (8 atoms, 75 k-points, spin-polarised, light settings) to 30 s (16 atoms, 64 k-points, spin-polarised, light settings) on 4 vCPUs, summing to 3.8 min.", "r²SCAN single point, 4 runs (spin-polarised): from 10 s (16 atoms, 64 k-points, light settings) to 8.5 min (128 atoms, 18 k-points) on 16 vCPUs, summing to 9.2 min.", "r²SCAN relaxation, 3 runs (8 atoms): from 7 s (147 k-points, 4 steps) to 30 s (147 k-points, spin-polarised, 6 steps) on 4 vCPUs, summing to 57 s.", "r²SCAN relaxation (128 atoms, 12 k-points, spin-polarised, 4 steps): 8.2 min on 16 vCPUs (Intel Xeon).", "r²SCAN single point with band energies, 3 runs (8 atoms, 147 k-points): from 5 s (bands at 3 k-points) to 17 s (bands at 90 k-points) on 4 vCPUs (AMD EPYC), summing to 31 s.", "r²SCAN single point with band energies, 6 runs (spin-polarised): from 22 s (16 atoms, 128 k-points, bands at 33 k-points) to 45 min (128 atoms, 18 k-points, bands at 38 k-points) on 16 vCPUs, summing to 79 min.", "r²SCAN+SOC single point with band energies (8 atoms, 75 k-points, bands at 8 k-points): 19 s on 4 vCPUs (AMD EPYC).", "r²SCAN+SOC single point with band energies (8 atoms, 75 k-points, with a search for the band edges over many further k-points): 12 s on 16 vCPUs (AMD EPYC).", "The learned potential PET-OMat, first guess at the structure, which DFT may not use (8 atoms): 11 s on 4 vCPUs (AMD EPYC).", "The learned potential PET-OMat, relaxations of the shaken end members, with the choice of their supercell (128 atoms): 61 s on 4 vCPUs (AMD EPYC).", "icet and the learned potential PET-OMat, search for a special quasirandom structure, and its relaxation to start DFT from, 2 runs (128 atoms): 49 to 50 s each on 4 vCPUs (AMD EPYC).", "Together these used 26 vCPU-hours.", "Of these, the runs added for a random alloy's supercell (methods run: r²SCAN, a learned potential) used 26 vCPU-hours.", "A calculation may also rest on runs that weren't added for it.", "Its runs, timed or not, include those on its pure end members."]}}